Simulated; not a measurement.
{"formula": "Tl3ScSb2Te6", "space_group": "C2/m", "property": "Mössbauer parameters", "of": {"nucleus": "121Sb"}, "method": {"name": "r²SCAN+rVV10", "program": "dft", "known_error": "In our tests its isomer shifts missed 16 measured ones by 0.5 mm/s on average, and its quadrupole couplings missed 83 measured ones of various elements, three of them Sb's, by 10% in the median."}, "notes": ["The parameters are for atoms at rest. Velocities are for the γ ray of 37.13 keV. The coupling is eQVzz, for the ground level's tabulated quadrupole moment Q of −543 mb (Stone, IAEA, INDC(NDS)-0833, 2021).", "The isomer shift is against InSb, from the density at the nucleus by a straight line that is fitted to the measured shifts of 16 sites. In our tests that line put InSb itself at +0.47 mm/s, and not at zero. How well it ranks similar crystals hasn't been tested.", "Spin–orbit coupling is left out, which can move the gradients at and beside Tl, Sb and Te. In our tests it moved some heavy elements' by next to nothing, and Bi's in Bi₂Se₃ by over half.", "The remaining notes are on the crystal's structure and ground state.", "Without spin–orbit coupling, a narrow gap in r²SCAN+rVV10 of a compound of Sb, Te, Hg or Tl can be too wide as well as too narrow.", "With spin–orbit coupling a gap in r²SCAN+rVV10 is usually too narrow, so it needn't be nearer the real one than the gap without."], "values": {"sites": {"Sb": {"isomer_shift_mm_per_s": -6.56, "quadrupole_coupling_mm_per_s": 0.86, "Vzz_1e21_V_per_m2": -1.96, "asymmetry": 0.05, "Vzz_axis": "at 57° to its shortest bond (to Te)"}}}, "structure": {"cell": {"a": 7.576, "b": 13.128, "c": 8.287, "beta": 107.74}, "sites": [["Tl", "2a", 0, 0, 0], ["Tl", "4g", 0, 0.3311, 0], ["Sc", "2d", 0, 0.5, 0.5], ["Sb", "4h", 0, 0.166, 0.5], ["Te", "4i", 0.2484, 0, 0.7121], ["Te", "8j", 0.2319, 0.3388, 0.712]], "relaxed_in": "r²SCAN+rVV10", "starting_structure": "a calculated one from the Alexandria database"}, "ground_state": {"method": "r²SCAN+rVV10", "program": "dft", "energy_above_hull_meV_per_atom": 0, "magnetic_order": "none"}, "notes_on_the_results": {"notes": ["By Löwdin's projections, Sb's valence shell holds 1.93 s and 2.66 p electrons, of which the p orbital along the axis of Vzz holds 0.90 electrons, and the two across it 0.88 each on average. These counts move charge from anions to cations, so they compare only between sites with like neighbours, and to about 0.03 electron. In our tests an imbalance of under 0.2 electron followed the gradient poorly. In a few test crystals an s electron was worth about −19 mm/s of shift, and a p electron +1."]}, "run_times": {"this_property": ["r²SCAN+rVV10 single point with electric field gradients (12 atoms, 100 k-points): 39 s on 16 vCPUs (Intel Xeon).", "r²SCAN+rVV10 single point (12 atoms, 100 k-points): 9 s on 16 vCPUs (AMD EPYC).", "Together these used 13 vCPU-minutes."]}}